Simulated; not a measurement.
{"formula": "La5Rh2Sn", "space_group": "I4/mcm", "property": "electric field gradients and quadrupole couplings", "method": {"name": "r²SCAN", "program": "dft", "known_error": "In our tests on 74 crystals, none a known magnet or with a U, 83 quadrupole couplings lay typically 10% from the measured ones, but small ones can be far off, and in four salts with nearly degenerate d orbitals Fe's Mössbauer splittings were mostly 1.6 to 3 times too large."}, "notes": ["The gradients are for atoms at rest. Vzz is the tensor's principal value of largest size. A coupling is the size of eQVzz/h, for the isotope's tabulated quadrupole moment Q (Stone, IAEA, INDC(NDS)-0833, 2021). A site's number counts its element's sites in the structure's order.", "Spin–orbit coupling is left out, which can move the gradients at and beside Sn. In our tests it moved some heavy elements' by next to nothing, and Bi's in Bi₂Se₃ by over half.", "The gradients are those of the magnetic state, whose order, uneven filling of the orbitals or slight distortion can give a site a gradient or an asymmetry that the structure's symmetry forbids. Where it makes a site's atoms differ, the largest is given. An NQR line leaves out the hyperfine field of that order, which would split it."], "caution": "Some of these results are doubtful; see the notes after them.", "values": {"sites": {"La1": {"Vzz_1e21_V_per_m2": -3.1, "asymmetry": 0.0, "Vzz_axis": "along c", "isotope": "139La", "quadrupole_coupling_size_MHz": 15.4, "highest_NQR_line_MHz": 3.31}, "La2": {"Vzz_1e21_V_per_m2": 6.15, "asymmetry": 0.67, "Vzz_axis": "at 18° to its shortest bond (to Rh)", "isotope": "139La", "quadrupole_coupling_size_MHz": 30.6, "highest_NQR_line_MHz": 6.25}, "Rh": {"Vzz_1e21_V_per_m2": -2.8, "asymmetry": 0.84}, "Sn": {"Vzz_1e21_V_per_m2": -3.41, "asymmetry": 0.0}}}, "structure": {"cell": {"a": 8.135, "c": 14.093}, "sites": [["La", "4c", 0, 0, 0], ["La", "16l", 0.1603, 0.6603, 0.1345], ["Rh", "8h", 0.3584, 0.8584, 0], ["Sn", "4a", 0, 0, 0.25]], "relaxed_in": "r²SCAN", "starting_structure": "a calculated one from the Alexandria database"}, "ground_state": {"method": "r²SCAN", "program": "dft", "energy_above_hull_meV_per_atom": 22, "magnetic_order": "ferromagnetic"}, "notes_on_the_results": {"notes": ["At Rh and Sn, a coarser mesh of k-points may change the gradient by up to a quarter, or by 0.04 × 10²¹ V/m² where it is small.", "Where the asymmetry is near 1, Vzz's sign and axis say little.", "The remaining notes are on the crystal's structure and ground state.", "DFT often gives a metal weak moments that the real one lacks, so this one's may not be real."]}, "run_times": {"this_property": ["r²SCAN single point with electric field gradients, 2 runs (16 atoms, spin-polarised): 46 s (200 k-points) and 75 s (432 k-points) on 16 vCPUs (AMD EPYC)."]}}